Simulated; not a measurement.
{"formula": "Bi2AsS2", "space_group": "C2/m", "property": "point defect", "of": {"defect": "S vacancy", "site": ["S", "4i", 0.3317, 0, 0.4211]}, "method": {"name": "DD-RSH-CAM supercell at one k-point, with the atoms held where r²SCAN+rVV10 left them after a search in PBEsol, and corrected for its size", "program": "VASP 6.6.1, with our DFT code for the band gap and the permittivities, our DFT code for the step to the valence-band top, and pydefect 0.10.1 for the correction", "known_error": "Seven anion vacancies' levels were 0.2 eV from measured ones on average. Any check of this hybrid's levels against measurement, here or in the notes, used r²SCAN's step from the supercell's highest filled level to the valence-band top. None was repeated with the hybrid's own step, which is used here. That step is calculated in our DFT code, and is taken to be the same in VASP."}, "notes": ["Those differ slightly, which adds to the error of any difference between the runs, and can by itself fail a check.", "Charges from +2 to −2 were calculated, in a supercell of 50 atoms whose images lie 10.8 Å apart. There, at one mean-value k-point, away from Γ, VASP relaxed 15 defect structures with PBEsol, and then, with r²SCAN+rVV10, the best at each charge that the defect held. A relaxation stops, often at its first step in the second functional, once it is predicted to gain under 4 meV more in the first or 8 meV in the second, and that gain is counted. One that runs out of steps may have up to 50 meV left. The size correction (after Kumagai and Oba) uses a static permittivity of 17 to 65 by axis, from our DFT code's perturbation theory with r²SCAN. That functional gives this crystal a direct gap of only 0.53 eV, so the permittivity is a rough one, from a coarse k-mesh that avoids the points of high symmetry. Of two sites it is on the one that is lowest at a charge of 0, by 0.18 eV in PBEsol. Its other charges were started only there, and on another site its levels may differ.", "The remaining notes are on the crystal's structure and ground state.", "Without spin–orbit coupling, the gap in r²SCAN+rVV10 of a compound of Pb, Bi or Po can be far wider than the real one, as it is in PbTe and Bi₂Te₃.", "With spin–orbit coupling a gap in r²SCAN+rVV10 is usually too narrow, so it needn't be nearer the real one than the gap without."], "structure": {"cell": {"a": 10.841, "b": 4.057, "c": 12.699, "beta": 112.94}, "sites": [["Bi", "4i", 0.087, 0, 0.3975], ["Bi", "4i", 0.2736, 0, 0.8331], ["As", "4i", 0.1152, 0, 0.0088], ["S", "4i", 0.3317, 0, 0.4211], ["S", "4i", 0.4737, 0, 0.7634]], "relaxed_in": "r²SCAN+rVV10", "starting_structure": "a calculated one, made by putting other elements into a structure from the Materials Project or the Crystallography Open Database and relaxing it with the learned potential PET-OMat"}, "values": {"host_band_gap_eV": 0.55, "stable_charges": [0], "transition_levels": []}, "ground_state": {"method": "r²SCAN+rVV10", "program": "our DFT code", "energy_above_hull_meV_per_atom": 15, "magnetic_order": "none"}, "notes_on_the_results": {"notes": ["VASP then ran DD-RSH-CAM on three of the defect's structures and on the perfect cell, with the atoms held. Those are the states that were stable in r²SCAN or might become so, and the hybrid hasn't tested any other charge. The valence-band top is the perfect cell's highest level, moved by DD-RSH-CAM's own step from its k-point to the true top, and the gap of 0.6 eV is DD-RSH-CAM's by our DFT code. Spin–orbit coupling is left out, and may narrow that gap by up to about 1 eV. The step from the perfect cell's highest filled level to the valence-band top is 0.45 eV, by two DD-RSH-CAM runs in our DFT code on r²SCAN+rVV10's structures: the perfect supercell at its one k-point, and the crystal's own cell on a k-mesh. Having only one k-point shifts that level, usually downwards through the exact exchange, and counting the step from it cancels that error. DD-RSH-CAM's share of exact exchange falls from 100% at short range to 7% at long range, which is the inverse of the crystal's electronic permittivity, and is half way between at 0.4 Å.", "The defect is neutral at every Fermi level, with no level found in the gap. No positive state was found to be stable in the gap (though the crossing (+2/0) lies only 0.02 eV inside the valence band). No negative state was found to be stable in the gap.", "Counting from the valence-band top, the study from r²SCAN+rVV10's energies, in HSE06's gap of 0.7 eV, has no level in the gap.", "At a charge of 0, its 3 nearest Bi (at first 2.55 to 2.94 Å away) move by up to 0.1 Å outwards and 0.4 Å inwards."]}, "run_times": {"this_property": ["Our DFT code, r²SCAN DFPT permittivity and Born charges with their ground state (10 atoms, 180 k-points, further k-points of its own for the field's response): 2.2 min on 16 vCPUs (AMD EPYC).", "Our DFT code, RPA@r²SCAN dielectric matrix at one q-point with its ground state (10 atoms, 3 k-points, 1,073 empty bands, 150 eV screening cutoff): 22 s on 16 vCPUs (AMD EPYC).", "Our DFT code, DD-RSH-CAM single point (10 atoms, 100 k-points): 2.9 min on 16 vCPUs (AMD EPYC).", "Our DFT code, DD-RSH-CAM's screened stand-in single point with band energies (10 atoms, 100 k-points, bands at 5 k-points): 6.4 min on 16 vCPUs (Intel Xeon).", "Our DFT code, r²SCAN single point, 2 runs (10 atoms): 8 s (36 k-points) and 12 s (180 k-points) on 4 vCPUs (Intel Xeon).", "Our DFT code, r²SCAN single point with band energies, 3 runs (10 atoms): from 14 s (100 k-points, bands at 4 k-points) to 22 s (108 k-points, bands at 39 k-points) on 4 vCPUs, summing to 58 s.", "Our DFT code, HSE06 single point with band energies (10 atoms, 100 k-points, bands at 5 k-points): 4.3 min on 16 vCPUs (AMD EPYC).", "Our DFT code, r²SCAN DFPT permittivity and Born charges with their ground state (10 atoms, 40 k-points): 2.0 min on 16 vCPUs (AMD EPYC).", "Our DFT code, r²SCAN DFPT Γ-point phonons with their ground state (10 atoms, 40 k-points): 7.0 min on 16 vCPUs (AMD EPYC).", "pydefect, finite-size charge corrections, 15 runs: 2 to 3 s each on 4 vCPUs, summing to 35 s.", "Our DFT code, DD-RSH-CAM single point of the perfect supercell for the step to the valence-band top (50 atoms, 1 k-point): 38 s on 16 vCPUs (Intel Xeon).", "Our DFT code, DD-RSH-CAM single point with band edges for the step to the valence-band top (10 atoms, 105 k-points): 77 s on 16 vCPUs (Intel Xeon).", "Its runs, timed or not, include those on the perfect crystal, and the semilocal search for the defect's structures."]}}